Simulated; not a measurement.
{"formula": "K2LiVF6", "space_group": "Fm-3m", "property": "effective masses", "method": {"name": "r²SCAN+U without spin–orbit coupling or phonons, as the bare bands' conductivity masses, averaged over each edge's carriers at 300 K", "program": "The DFT code and BoltzTraP2 26.3.1"}, "notes": ["The distance to the next band is the least at one k-point, among the states within 0.1 eV of the edge.", "The masses are averaged over magnetic domains.", "A density-of-states mass is that of one band with both spins which would hold as many carriers.", "The moments are held in their order, which a real crystal may have lost at 300 K. Another order, even of nearly the same energy, can halve or double a heavy mass.", "These masses can depend strongly on the U, and with the same U two codes differed by a quarter in one of our tests. Real carriers in such a crystal may hop as small polarons, which are left out.", "The remaining notes are on the crystal's structure and ground state.", "In our tests on five chlorides and bromides, the gap in r²SCAN with a U was up to 1.5 eV too narrow. We have tested no fluoride, whose gap may be several eV too narrow.", "r²SCAN+U can choose the wrong magnetic order, or give one to a crystal that really has none."], "caution": "Some of these results are doubtful; see the notes after them.", "structure": {"cell": {"a": 7.989}, "sites": [["K", "8c", 0.25, 0.25, 0.25], ["Li", "4a", 0, 0, 0], ["V", "4b", 0.5, 0.5, 0.5], ["F", "24e", 0.2566, 0, 0]], "relaxed_in": "r²SCAN+U (U = 1 eV on V)", "starting_structure": "a calculated one from the Materials Project"}, "values": {"electron_mass_mₑ": 23, "electron_density_of_states_mass_mₑ": 8.5, "effective_density_of_conduction_states_at_300_K_per_cm3": 6.2e+20, "conduction_bottom_at": "Γ", "distance_to_the_next_conduction_band_of_its_spin_eV": 2.21, "distance_to_the_conduction_bottom_of_the_other_spin_eV": 1.24, "hole_mass_mₑ": 14, "hole_density_of_states_mass_mₑ": 12, "effective_density_of_valence_states_at_300_K_per_cm3": 1e+21, "valence_top_at": "X", "distance_to_the_next_valence_band_of_its_spin_eV": 0.0, "distance_to_the_valence_top_of_the_other_spin_eV": "over 3"}, "ground_state": {"method": "r²SCAN+U", "program": "dft", "energy_above_hull_meV_per_atom": 0, "magnetic_order": "ferromagnetic", "kind_of_order_is_decided_in_this_method": false}, "notes_on_the_results": {"notes": ["Holes, whose edge lies at X: 14.3 mₑ in all directions. Their density-of-states mass, that of one band with both spins which would hold as many carriers as all their valleys do, is 12.0 mₑ. At the edge's own wavevector, the next band of its spin lies 0.15 eV lower. Among the states within 0.1 eV of the edge, that vertical distance falls to zero. The other spin's edge lies about 3.34 eV lower.", "The gap of these bands, 1.72 eV, is well under HSE06's, 3.54, but HSE06 can overstate the gaps of such compounds, so either may be the nearer.", "The remaining notes are on the crystal's structure and ground state.", "The magnetic order is undecided, since the lowest states are too close to rank with confidence.", "The gap depends on the order: in r²SCAN+U and on the same k-points, another state, with opposed spins and no net moment, has a gap that is 0.10 eV wider."], "on_the_method": {"known_error": "We have no test on magnets or on bands as narrow as its electrons' and holes', whose masses depend strongly on the functional and the U, and whose real carriers often hop as small polarons."}}, "run_times": {"this_property": ["r²SCAN+U single point with band energies, 4 runs (10 atoms, 400 k-points, spin-polarised): from 8 s (bands at 49 k-points) to 38 s (bands at 320 k-points) on 16 vCPUs (Intel Xeon), summing to 82 s.", "BoltzTraP2, band interpolation and Boltzmann transport (10 atoms, 3 bands, 162 irreducible k-points): 4 s on 4 vCPUs (AMD EPYC).", "Together these used 22 vCPU-minutes."]}}